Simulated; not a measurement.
{"formula": "TlCrPuO6", "space_group": "P-31c", "property": "refractive index and optical absorption", "method": {"name": "r²SCAN by independent particles, moved to HSE06's gap, without excitons, local fields, phonons or spin–orbit coupling", "program": "dft", "known_error": "In our test on PbTe, whose gap spin–orbit coupling nearly closes, this method falsely made it a solar cell of 28% efficiency."}, "notes": ["Spin–orbit coupling, which is left out, splits a partly filled f shell, and may change the gap and this spectrum markedly.", "HSE06 can hold up moments and open a false gap in a compound that is really a metal, as many with one d electron or a mixed valence are.", "The onsets share the error of HSE06's gap. We have no test on such magnets, and in our tests on four magnetic dioxides of actinides HSE06 missed the measured gap by 0.3 eV on average.", "Coordinates of k are in the reciprocal axes of the conventional cell.", "The remaining notes are on the crystal's structure and ground state.", "A partly filled 5f shell has several states in r²SCAN, and a calculation can end in one that is up to 0.1 eV per atom above the lowest, with another gap and another ranking of the magnetic orders.", "r²SCAN puts the filled 5f levels of plutonium too high and the empty ones too low, so the real gap may be much wider than r²SCAN's, as it was by 1.5 to 2 eV in our tests of three dioxides.", "The ground state's two gaps alone don't show whether spin–orbit coupling has inverted the bands.", "With spin–orbit coupling a gap in r²SCAN is usually too narrow, unless the bands are inverted, so it needn't be nearer the real one than the gap without.", "r²SCAN can choose the wrong magnetic order, or give one to a crystal that really has none."], "caution": "Some of these results are doubtful; see the notes after them.", "structure": {"cell": {"a": 5.294, "c": 9.435}, "sites": [["Tl", "2b", 0, 0, 0], ["Cr", "2c", "1/3", "2/3", 0.25], ["Pu", "2d", "2/3", "1/3", 0.25], ["O", "12i", 0.0179, 0.3648, 0.1366]], "relaxed_in": "r²SCAN", "starting_structure": "a calculated one from the Alexandria database"}, "values": {"refractive_index_at_long_wavelengths": 2.69, "electronic_permittivity": 7.26, "refractive_index_at_589_nm": 3.13, "refractive_index_at_589_nm_by_polarisation": {"across c": 3.31, "along c": 2.79}, "birefringence_at_long_wavelengths": 0.495, "birefringence_at_589_nm": 0.518, "abbe_number": null, "onset_of_direct_absorption_at_1_per_μm_eV": 1.81, "onset_above_band_gap_eV": 0.08, "onset_of_direct_absorption_at_10_per_μm_eV": 1.96, "direct_absorption_at_589_nm_per_μm": 22, "efficiency_of_an_ideal_solar_cell_0.5_μm_thick_by_direct_absorption_percent": 25.5}, "ground_state": {"method": "r²SCAN", "program": "dft", "energy_above_hull_meV_per_atom": 176, "magnetic_order": "ferromagnetic", "kind_of_order_is_decided_in_this_method": false}, "notes_on_the_results": {"notes": ["Spin–orbit coupling takes much of r²SCAN's gap, so this spectrum, which lacks it, may be far from the real one.", "Every transition is moved up by 1.31 eV, which makes the least direct gap 1.79 eV, as in HSE06. The band gap in HSE06 is 1.73 eV, and without phonons nothing is absorbed between the two.", "The transition across r²SCAN's least direct gap, at a point near k = (0.34, 0.33, 0.16), is weak: its Kane energy 2|p|²/m is 0.02 eV, as a mean over polarisations (0.03 across c and 0.00 along c). That is summed over the 2 transitions within about 0.03 eV of the lowest. No transition at that point up to 3.0 eV higher has a mean Kane energy of 1 eV.", "The polarisations' onsets lie close together: their spread, from where one reaches 1 per μm to where all do, is 0.02 eV.", "Up to 9 eV, the mean ε₂, smoothed by 0.1 eV, has peaks of 5.5 at 2.1 eV, 6.2 at 2.8 eV, 7.0 at 6.5 eV and 6.5 at 7.3 eV.", "Light of 589 nm lies above the direct gap, so the index there is the real part of a complex one, which we haven't tested and which can change fast with the wavelength. The mean index doesn't rise from 656 nm to 486, where it is 3.53 and 2.82, so it has no Abbe number.", "Sunlight (AM1.5G) offers 21.6 mA/cm² above the band gap of 1.73 eV, of which a film 500 nm thick on a mirror, with no reflection at its front, absorbs 19.4 by direct transitions. With only the radiative loss of a perfect absorber with that gap, a film's efficiency would be 25.5%. That is as uncertain as the absorption near the edge.", "The shift exceeds the gap that it corrects, so the strength of the absorption near the edge is uncertain. Where that absorption is strong, the index is uncertain too, even at long wavelengths. In a magnet one shift for all transitions is crude, and those within an ion's own shell, which colour many such crystals, are missing. With Tl and Pu, spin–orbit coupling could lower the edge by anything from almost nothing to about 1.2 eV, and no value from this spectrum is corrected for that. If p, d or f levels of Tl and Pu form a band edge, spin–orbit coupling mixes them, which can brighten a weak or forbidden transition, though not one that parity forbids. r²SCAN misplaces the f levels of Pu, so the transitions from or to them are unreliable.", "The remaining notes are on the crystal's structure and ground state.", "The ground state's moments on plutonium are the spins alone, without the orbital moments that spin–orbit coupling brings. The real moments on plutonium, and their order, may be quite different, or they may vanish.", "The magnetic order is undecided, since the lowest states are too close to rank with confidence.", "The gap depends on the order: in r²SCAN and on the same k-points, another state, with opposed spins and no net moment, has a gap that is 0.07 eV wider."]}, "run_times": {"this_property": ["HSE06 single point with band energies, 2 runs (18 atoms, 48 k-points, bands at 4 k-points, spin-polarised): 3.3 to 15 min each on 16 vCPUs (Intel Xeon).", "PBEsol+U single point, 2 runs (18 atoms, 12 k-points, spin-polarised): 11 to 21 s each on 4 vCPUs (Intel Xeon).", "PBEsol+U search for the lowest filling of the orbitals (18 atoms, 12 k-points, spin-polarised, light settings): 5.3 min on 4 vCPUs (Intel Xeon).", "r²SCAN single point with independent-particle optics, 2 runs (18 atoms, 192 k-points, spin-polarised): 32 s (1 k-point for the optics, 55 empty bands) and 7.2 min (85 empty bands, k·p interpolation between the k-points) on 16 vCPUs (Intel Xeon).", "Together these used 7.3 vCPU-hours."]}}